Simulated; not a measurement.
{"formula": "Cs3Ag2CaBr9", "space_group": "P-3m1", "property": "electric field gradients and quadrupole couplings", "method": {"name": "r²SCAN+rVV10", "program": "dft", "known_error": "In our tests on 74 crystals, 83 quadrupole couplings of various elements lay typically 10% from the measured ones, and within 25% four times in five, though small ones can be far off."}, "notes": ["The gradients are for atoms at rest. Vzz is the tensor's principal value of largest size. A coupling is the size of eQVzz/h, for the isotope's tabulated quadrupole moment Q (Stone, IAEA, INDC(NDS)-0833, 2021). A site's number counts its element's sites in the structure's order."], "caution": "Some of these results are doubtful; see the notes after them.", "values": {"sites": {"Cs1": {"Vzz_1e21_V_per_m2": -0.63, "asymmetry": 0.0, "isotope": "133Cs", "quadrupole_coupling_size_MHz": 0.052, "highest_NQR_line_MHz": 0.011}, "Cs2": {"Vzz_1e21_V_per_m2": 0.49, "asymmetry": 0.0, "isotope": "133Cs", "quadrupole_coupling_size_MHz": 0.041, "highest_NQR_line_MHz": 0.009}, "Ag": {"Vzz_1e21_V_per_m2": -0.56, "asymmetry": 0.0}, "Ca": {"Vzz_1e21_V_per_m2": -0.49, "asymmetry": 0.0, "isotope": "43Ca", "quadrupole_coupling_size_MHz": 0.484, "highest_NQR_line_MHz": 0.104}, "Br1": {"Vzz_1e21_V_per_m2": 51.2, "asymmetry": 0.01, "Vzz_axis": "towards a neighbouring Ag", "isotope": "79Br", "quadrupole_coupling_size_MHz": 382, "highest_NQR_line_MHz": 191}, "Br2": {"Vzz_1e21_V_per_m2": 22.1, "asymmetry": 0.02, "Vzz_axis": "along its bonds to Ag and Ca", "isotope": "79Br", "quadrupole_coupling_size_MHz": 165, "highest_NQR_line_MHz": 82.6}}}, "structure": {"cell": {"a": 7.722, "c": 9.514}, "sites": [["Cs", "1a", 0, 0, 0], ["Cs", "2d", "1/3", "2/3", 0.3352], ["Ag", "2d", "1/3", "2/3", 0.8437], ["Ca", "1b", 0, 0, 0.5], ["Br", "3e", 0.5, 0, 0], ["Br", "6i", 0.1702, 0.8298, 0.6748]], "relaxed_in": "r²SCAN+rVV10", "starting_structure": "a calculated one from the Alexandria database"}, "ground_state": {"method": "r²SCAN+rVV10", "program": "dft", "energy_above_hull_meV_per_atom": 40, "magnetic_order": "none"}, "notes_on_the_results": {"notes": ["By Löwdin's projections, Br1's p orbital along the axis of Vzz holds 1.56 electrons, and the two across it 1.90 each on average; Br2's p orbital along the axis of Vzz holds 1.72 electrons, and the two across it 1.86 each on average. These counts move charge from anions to cations, so they compare only between sites with like neighbours, and to about 0.03 electron. In our tests such counts followed large changes of a gradient, but not always those of about 10%.", "At Cs1, Cs2, Ag and Ca, a coarser mesh of k-points may change the gradient by up to a quarter, or by 0.04 × 10²¹ V/m² where it is small.", "The remaining notes are on the crystal's structure and ground state.", "The ground state's Fermi level lies about 0.2 eV below a gap of about 3.2 eV, with 2 holes between them for every 15 atoms.", "By the formula's charges, there are holes on its Ag or its anions, which r²SCAN+rVV10 may spread too far. So the real crystal may have moments or a gap, as most other salts with such holes do in our calculations."]}, "run_times": {"this_property": ["r²SCAN+rVV10 single point with electric field gradients, 2 runs (15 atoms): 5 s (243 k-points) and 25 s (525 k-points) on 16 vCPUs.", "r²SCAN+rVV10 single point (15 atoms, 243 k-points): 21 s on 16 vCPUs (Intel Xeon).", "Together these used 14 vCPU-minutes."]}}